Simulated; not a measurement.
{"formula": "SrLa2Mg9", "space_group": "R-3m", "property": "optical response and colour of a metal", "method": {"name": "r²SCAN", "program": "dft", "known_error": "In our tests on 21 metals, its reflectance near 633 nm missed the measured one by 4 percentage points in the median, but by 19 to 28 in copper, TiN and AuAl₂, and in an earlier test by 38 in VN."}, "notes": ["The spectrum is that of independent particles, without local fields or spin–orbit coupling. The free electrons' damping isn't calculated, but taken as 0.1 eV. The transitions between bands are smeared by 0.1 eV, and their lifetimes, which would smooth peaks and dips, are left out.", "A reflectance is a flat surface's at normal incidence, and the colour is that of its mirror reflection in daylight. They and ε are means over polarisations. The film is free-standing and has that mean ε, and the sunlight is AM1.5G. The sphere is far smaller than the wavelength, and a value for a range is a mean over photon energy. The dip is the lowest clear local minimum from 390 to 750 nm, and its place is only rough.", "r²SCAN misplaces the f levels of La, so the transitions from or to them are unreliable.", "The lowest plasmon is taken as the first energy at which ε₁ rises through zero with an ε₂ under 2, or under 5 if that zero is sharp. The strongest peak of energy loss can lie far higher. Over 8 eV ε₁ often grazes zero, so the plasmon can be many eV wide, and another zero could have counted. Its energy hasn't been tested against measurement."], "values": {"unscreened_plasma_energy_of_free_electrons_eV": 3.09, "least_unscreened_plasma_energy_over_polarisations_eV": 3.03, "polarisation_of_plasmon_and_onset": "none, as they are those of the mean ε", "lowest_plasmon_eV": 10.25, "interband_onset_eV": null, "reflectance_percent": {"450 nm": 66, "550 nm": 63, "633 nm": 70, "650 nm": 70}, "permittivity_at_633_nm": {"ε1": -14, "ε2": 16}, "dip_in_reflectance": {"wavelength_nm": 520, "reflectance_percent": 62}, "interband_ε2": {"0.5 eV": 114, "0.75 eV": 58, "1 eV": 33, "1.25 eV": 23, "1.5 eV": 23, "2 eV": 14, "3 eV": 7.5, "5 eV": 2.7}, "plasmonic_quality_−ε1/ε2_at_633_nm": 0.88, "colour_CIELAB": {"L*": 85, "a*": 5, "b*": 0, "C*": 5}, "sunlight_absorbed_by_an_opaque_piece_percent": 31, "daylight_through_a_10_nm_film_percent": 30, "width_of_hyperbolic_range_eV": 0.0, "absorption_of_a_small_sphere_in_water_um2_per_um3": {"400 to 700 nm": 20, "700 to 1350 nm": 4.9}, "mean_interband_ε2_from_800_to_2500_nm": 43}, "structure": {"cell": {"a": 6.212, "c": 30.381}, "sites": [["Sr", "3a", 0, 0, 0], ["La", "6c", 0, 0, 0.1469], ["Mg", "3b", 0, 0, 0.5], ["Mg", "6c", 0, 0, 0.3342], ["Mg", "18h", 0.1655, 0.8345, 0.2498]], "relaxed_in": "r²SCAN", "starting_structure": "a calculated one from the Alexandria database"}, "ground_state": {"method": "r²SCAN", "program": "dft", "energy_above_hull_meV_per_atom": 35, "magnetic_order": "none"}, "notes_on_the_results": {"notes": ["The free electrons' plasma energy is 3.09 eV (3.1 across c and 3.0 along c). With the transitions between bands, the lowest plasmon lies at 10.25 eV, where the mean ε₁ rises through zero and ε₂, with the free electrons' part, is 0.16.", "The mean ε₂ of the transitions between bands is already over 1 at 0.3 eV, the lowest energy that is looked at, so no onset is given. A clear window, in which it stays under 1 just above the plasmon, is looked for only where the plasmon lies under 5 eV.", "At 633 nm, depending on the polarisation, it reflects 68% across c and 74% along c, a contrast of 6 points.", "The absorption of a small sphere of it in water has no strong, clear peak between 0.5 and 5 eV, but rises to 193 μm² per μm³ by 5 eV. The sphere's plasmon needs ε₁ near −3.5 and a small ε₂."]}, "run_times": {"this_property": ["r²SCAN single point with independent-particle optics (12 atoms, 196 k-points, 185 bands, k·p interpolation between the k-points): 1.9 min on 4 vCPUs (AMD EPYC)."]}}